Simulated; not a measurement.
{"property": "binding energies and charge levels of a defect pair", "host": "monoclinic HfO₂", "formula": "HfO2", "space_group": "P2_1/c", "defect": "W on a site of Hf next to an interstitial H", "symbol": "W_Hf–H_i", "method": "The defects' values and the gaps are calculated by DFT, and not measured. The main ones are the hybrid HSE06's, with PBE0's and r²SCAN's beside them where those were obtained. The program is the DFT code, a plane-wave PAW code, at 420 eV, with one mean-value k-point in each supercell. In every functional the cell is held at r²SCAN's lattice, and the host's sites and the distances between them are r²SCAN's. At each charge r²SCAN relaxed many starts in the small cell (sites, bonds made or broken, spins and random moves), and the best of those in the main cell. HSE06 then relaxed the best few at the charges that might be stable, with further starts where a carrier might settle on one atom. PBE0, whose gap is wider, relaxed HSE06's lowest states again. Charged cells have Kumagai and Oba's correction (Phys. Rev. B 89, 195205), by our own code, with the static permittivity. Band edges are the perfect crystal's in the same functional, a hybrid's from a coarse mesh plus r²SCAN's change to a fine one, and they aren't shifted to the measured gap. As a check of the size, r²SCAN's lowest structures were relaxed again in the large cell. There is no spin–orbit coupling, dispersion term or vibrational energy. Each run's spin is collinear and fixed. Open shells with no net spin were tried only on dangling bonds in a covalent crystal, or where some moments had turned over by themselves. Holes on separate anions were mostly tried only with parallel spins, so their net spin is undecided.", "known_error": "Against 60 measured levels of pairs, most of them in Si and none a deep one in an oxide, this method's HSE06 missed by 0.09 eV on average and by at most 0.42, so close levels or spins may be in the wrong order, and 14 of the 60 came out metastable or at or beyond a band's edge. Against 18 measured binding energies HSE06 missed by 0.21 eV on average and by at most 0.74, nearly always binding too strongly. Other functionals' values weren't checked against measurements. Levels in wide-gap oxides and nitrides are probably less sure, since they move with the share of exact exchange. The large cell moved about 95% of r²SCAN's levels and bindings by 0.09 eV or less, though it tends to move a layered host's further. Searching 61 defects again, with three times the random moves, found a lower state in HSE06 for 5 of them, by 0.2 to 0.5 eV, and at 7 of 183 stable charges.", "definitions": "The two parts are nearest neighbours of their kinds of site, and an interstitial lies beside its partner or on an atom beside it. A binding energy is the separate parts' energy less the pair's, so it's positive where they attract. At a fixed charge the parts share it in the cheapest way that their counted states allow, which may leave a hole (h⁺) or an electron (e⁻) to the crystal. At a given Fermi level each has its own stable charge, and electrons come and go at that level. A neutral defect is the lowest of its neutral state and its charged ones with their carriers given to the crystal, at the band's edge or self-trapped. Each charge has the lowest sites, shape and spin that were found for it, so a level may join states on unlike sites. Levels are thermodynamic. Stable charges, structures and unlabelled values are HSE06's. A level at or just beyond an edge is of a localised state, and may lie inside the real gap, above all where HSE06's is too narrow. Another functional's values are for the same charges, from its own valence band, and may lie outside its own gap. They're left out where no such state was obtained in it, or its lowest isn't counted. A state isn't counted if a carrier has over 30% of its weight spread on the far half of the atoms, so shallow, hydrogen-like levels are missing, and such a donor or acceptor shows as charged across the gap. Nor is one in which the host breaks down at an extreme charge, by joining its anions with more holes than the parts bring or by further atoms leaving their sites, though most that have a milder charge's shape do count, as do most pairs with v_O at +2. Such states weren't searched in full. A state's energy is its cell's less the perfect cell's, with its electrons exchanged at the valence band's top and no reservoir for its atoms. Its nearest atoms are in Å from its middle. An atom's moment is the spin in its share of the cell, which can be a neighbour's dangling bond's. A small v is a vacancy.", "notes_with_values_in_HSE06_unless_they_name_another_method": ["Some of these results are doubtful; see the notes after them."], "band_gap_eV": {"HSE06": 5.69, "PBE0": 6.45, "r2SCAN": 4.59}, "binding_energies": {"at_fixed_charge": [{"reaction": "W_Hf(+2) + H_i(+1) → W_Hf–H_i(+3)", "binding_eV": {"HSE06": -0.28, "PBE0": -0.28, "r2SCAN": -0.28, "r2SCAN_in_the_large_cell": -0.27}}, {"reaction": "W_Hf(+1) + H_i(+1) → W_Hf–H_i(+2)", "binding_eV": {"HSE06": -0.11, "PBE0": -0.11, "r2SCAN": -0.1, "r2SCAN_in_the_large_cell": -0.1}}, {"reaction": "W_Hf(0) + H_i(+1) → W_Hf–H_i(+1)", "binding_eV": {"HSE06": 0.11, "PBE0": 0.11, "r2SCAN": 0.22, "r2SCAN_in_the_large_cell": 0.23}}, {"reaction": "W_Hf(+1) + H_i(-1) → W_Hf–H_i(0)", "binding_eV": {"HSE06": 1.3, "PBE0": 1.31, "r2SCAN": 1.26, "r2SCAN_in_the_large_cell": 1.26}}, {"reaction": "W_Hf(0) + H_i(-1) → W_Hf–H_i(-1)", "binding_eV": {"HSE06": 0.08, "PBE0": 0.07, "r2SCAN": 0.1, "r2SCAN_in_the_large_cell": 0.08}}, {"reaction": "W_Hf(-1) + H_i(-1) → W_Hf–H_i(-2)", "binding_eV": {"HSE06": -0.02, "PBE0": -0.02, "r2SCAN": 0.12, "r2SCAN_in_the_large_cell": 0.1}}, {"reaction": "W_Hf(-1) + H_i(-1) + e⁻ → W_Hf–H_i(-3)", "binding_eV": {"HSE06": 0.47}}], "by_fermi_level_in_HSE06": [{"fermi_level": "the host's own trapped hole's", "reaction": "W_Hf(+2) + H_i(+1) → W_Hf–H_i(+3)", "binding_eV": {"HSE06": -0.28}}, {"fermi_level": "mid-gap", "reaction": "W_Hf(+1) + H_i(+1) → W_Hf–H_i(+2)", "binding_eV": {"HSE06": -0.11}}, {"fermi_level": "the conduction band's bottom", "reaction": "W_Hf(-3) + H_i(-1) → W_Hf–H_i(-3) + e⁻", "binding_eV": {"HSE06": 0.17}}], "between_neutral_defects_in_HSE06": {"binding_eV": {"HSE06": 2.1}, "with_their_carriers_in_the_crystal": []}}, "stable_charges_in_HSE06": [3, 2, 1, 0, -1, -2, -3], "charge_transition_levels": [{"transition": "(+3/+2)", "above_valence_band_eV": {"HSE06": 2.61, "PBE0": 2.99, "r2SCAN": 2.04, "r2SCAN_in_the_large_cell": 2.05}, "below_conduction_band_in_HSE06_eV": 3.08}, {"transition": "(+2/+1)", "above_valence_band_eV": {"HSE06": 3.25, "PBE0": 3.64, "r2SCAN": 2.48, "r2SCAN_in_the_large_cell": 2.47}, "below_conduction_band_in_HSE06_eV": 2.43}, {"transition": "(+1/0)", "above_valence_band_eV": {"HSE06": 3.44, "PBE0": 3.83, "r2SCAN": 2.65, "r2SCAN_in_the_large_cell": 2.65}, "below_conduction_band_in_HSE06_eV": 2.24}, {"transition": "(0/-1)", "above_valence_band_eV": {"HSE06": 4.69, "PBE0": 5.08, "r2SCAN": 3.97, "r2SCAN_in_the_large_cell": 3.98}, "below_conduction_band_in_HSE06_eV": 1.0}, {"transition": "(-1/-2)", "above_valence_band_eV": {"HSE06": 5.0, "PBE0": 5.4, "r2SCAN": 4.19, "r2SCAN_in_the_large_cell": 4.19}, "below_conduction_band_in_HSE06_eV": 0.68}, {"transition": "(-2/-3)", "above_valence_band_eV": {"HSE06": 5.19, "PBE0": 5.6, "r2SCAN": 4.36, "r2SCAN_in_the_large_cell": 4.39}, "below_conduction_band_in_HSE06_eV": 0.49}], "parts_alone": {"W_Hf": {"stable_charges_in_HSE06": [2, 1, 0, -1, -3], "charge_transition_levels": [{"transition": "(+2/+1)", "above_valence_band_eV": {"HSE06": 2.79, "PBE0": 3.16, "r2SCAN": 2.22, "r2SCAN_in_the_large_cell": 2.22}, "below_conduction_band_in_HSE06_eV": 2.9}, {"transition": "(+1/0)", "above_valence_band_eV": {"HSE06": 3.46, "PBE0": 3.85, "r2SCAN": 2.8, "r2SCAN_in_the_large_cell": 2.8}, "below_conduction_band_in_HSE06_eV": 2.22}, {"transition": "(0/-1)", "above_valence_band_eV": {"HSE06": 4.91, "PBE0": 5.31, "r2SCAN": 4.21, "r2SCAN_in_the_large_cell": 4.21}, "below_conduction_band_in_HSE06_eV": 0.78}, {"transition": "(-1/-3)", "above_valence_band_eV": {"HSE06": 5.53, "PBE0": 5.93, "r2SCAN": 4.78, "r2SCAN_in_the_large_cell": 4.81}, "below_conduction_band_in_HSE06_eV": 0.15}], "levels_of_metastable_charges_between": [{"transition": "(-2/-3)", "above_valence_band_eV": {"HSE06": 5.29, "PBE0": 5.68, "r2SCAN": 4.73, "r2SCAN_in_the_large_cell": 4.78}, "below_conduction_band_in_HSE06_eV": 0.4}]}, "H_i": {"stable_charges_in_HSE06": [1, -1], "charge_transition_levels": [{"transition": "(+1/-1)", "above_valence_band_eV": {"HSE06": 4.05, "PBE0": 4.44, "r2SCAN": 3.25, "r2SCAN_in_the_large_cell": 3.24}, "below_conduction_band_in_HSE06_eV": 1.63}], "levels_of_metastable_charges_between": [{"transition": "(+1/0)", "above_valence_band_eV": {"HSE06": 5.44, "r2SCAN": 4.51}, "below_conduction_band_in_HSE06_eV": 0.25}, {"transition": "(0/-1)", "above_valence_band_eV": {"HSE06": 2.67, "r2SCAN": 1.98}, "below_conduction_band_in_HSE06_eV": 3.02}]}}, "states": [{"method": "HSE06", "charge": 3, "stable_for_fermi_levels_eV": [0.0, 2.61], "net_spin_μB": 0, "structure": "One W lies on a 7-fold site of Hf, with 7 O at 1.85 to 2.17 Å. One H lies between the sites, with 1 O at 0.97 Å. Those two atoms are 2.96 Å apart.", "energy_eV": {"HSE06": 5317.551}, "of_which_Kumagai_Oba_correction_eV": 0.665, "nearest_atoms": ["W -0.58 -0.15 1.36", "H 0.58 0.15 -1.36", "O 0.95 -0.62 -1.82", "O 0.51 -1.50 0.71", "O 0.97 0.91 1.59", "O 1.56 1.76 -0.97", "O -1.15 1.21 0.06", "O -2.05 -1.16 2.22", "O 0.10 -0.71 3.16", "O -1.60 1.36 2.53", "O -1.67 -1.13 -0.24", "O -0.79 1.43 -2.63", "Hf 2.91 0.37 -1.72", "Hf 0.27 -0.07 -3.93", "Hf -0.24 -2.38 -1.27", "O -1.23 -1.25 -2.89", "O 2.01 0.97 -3.56", "Hf -0.11 2.95 -1.28"], "next_state_found": {"method": "HSE06", "higher_by_eV": {"HSE06": 0.02}, "net_spin_μB": 0, "structure": "One H lies between the sites, with 1 O at 0.97 Å. One W lies on a 7-fold site of Hf, with 7 O at 1.84 to 2.24 Å. Those two atoms are 3.01 Å apart."}}, {"method": "HSE06", "charge": 2, "stable_for_fermi_levels_eV": [2.61, 3.25], "net_spin_μB": 1, "structure": "One H lies between the sites, with 1 O at 0.97 Å. One W lies on a 7-fold site of Hf, with 7 O at 1.92 to 2.19 Å. Those two atoms are 2.95 Å apart. Its largest moments, in μB, are 0.74 on W.", "energy_eV": {"HSE06": 5320.161}, "of_which_Kumagai_Oba_correction_eV": 0.26, "nearest_atoms": ["H 0.57 0.15 -1.35", "W -0.57 -0.15 1.35", "O 0.95 -0.60 -1.84", "O 0.50 -1.57 0.65", "O 0.99 0.98 1.57", "O 1.56 1.79 -1.01", "O 0.13 -0.74 3.14", "O -2.08 -1.19 2.25", "O -1.15 1.30 -0.05", "O -1.63 1.39 2.50", "O -1.69 -1.12 -0.27", "O -0.79 1.44 -2.69", "Hf 2.90 0.38 -1.74", "Hf -0.24 -2.36 -1.28", "Hf 0.26 -0.06 -3.96", "O -1.23 -1.24 -2.91", "O 2.01 0.97 -3.60", "Hf -0.14 2.94 -1.30", "Hf -2.38 0.32 -1.73"], "next_state_found": {"method": "HSE06", "higher_by_eV": {"HSE06": 0.07}, "net_spin_μB": 1, "structure": "One W lies on a 7-fold site of Hf, with 7 O at 1.92 to 2.18 Å. One H lies between the sites, with 1 O at 0.97 Å. Those two atoms are 2.69 Å apart. Its largest moments, in μB, are 0.74 on W."}}, {"method": "HSE06", "charge": 1, "stable_for_fermi_levels_eV": [3.25, 3.44], "net_spin_μB": 2, "structure": "One W lies on a 7-fold site of Hf, with 7 O at 2.01 to 2.19 Å and 1 H at 2.57 Å. One H lies between the sites, with 1 O at 0.97 Å. Those two atoms are 2.57 Å apart. Its largest moments, in μB, are 1.50 on W.", "energy_eV": {"HSE06": 5323.414}, "of_which_Kumagai_Oba_correction_eV": 0.044, "nearest_atoms": ["W -0.41 1.21 0.08", "H 0.41 -1.21 -0.08", "O 0.77 -0.46 -0.58", "O 1.36 -2.86 0.30", "O 1.32 2.21 0.26", "O 0.36 0.51 1.83", "O -1.39 2.70 1.19", "O -1.94 0.06 0.99", "O -0.98 2.64 -1.39", "O -1.41 0.16 -1.56", "O -0.97 -2.53 -1.40", "Hf 2.72 -1.48 -0.43", "O -1.41 -2.45 1.20", "Hf 0.08 -1.03 -2.65", "O 1.83 -2.07 -2.30", "Hf -0.34 -4.03 0.01", "Hf -0.79 -1.00 2.65"], "next_state_found": {"method": "HSE06", "higher_by_eV": {"HSE06": 0.13}, "net_spin_μB": 2, "structure": "One W lies on a 7-fold site of Hf, with 7 O at 2.03 to 2.18 Å and 1 H at 2.37 Å. One H lies between the sites, with 1 O at 0.97 Å. Those two atoms are 2.37 Å apart. Its largest moments, in μB, are 1.47 on W and 0.10 on O."}}, {"method": "HSE06", "charge": 0, "stable_for_fermi_levels_eV": [3.44, 4.69], "net_spin_μB": 1, "structure": "One W lies on a 7-fold site of Hf, with 1 H at 1.65 Å and 7 O at 2.01 to 2.22 Å. One H lies between the sites, with 1 W at 1.65 Å and 6 O at 2.07 to 2.37 Å. Those two atoms are 1.65 Å apart. Its largest moments, in μB, are 0.77 on W.", "energy_eV": {"HSE06": 5326.858}, "of_which_Kumagai_Oba_correction_eV": 0, "nearest_atoms": ["W -0.41 -0.07 0.71", "H 0.41 0.07 -0.71", "O 1.23 1.04 1.06", "O 0.62 -1.77 0.21", "O 0.27 -0.70 2.55", "O -1.15 1.43 -0.60", "O -1.57 -1.09 -0.81", "O -2.00 -1.19 1.72", "O 1.21 -0.80 -2.59", "O -1.48 1.43 1.95", "O 1.71 1.86 -1.56", "Hf 0.00 -2.24 -1.80", "Hf 2.89 0.35 -2.28"], "next_state_found": {"method": "HSE06", "higher_by_eV": {"HSE06": 0.47}, "net_spin_μB": 1, "structure": "One H lies between the sites, with 1 W at 1.70 Å and 5 O at 1.96 to 2.30 Å. One W lies on a 7-fold site of Hf, with 1 H at 1.70 Å and 7 O at 2.02 to 2.25 Å. Those two atoms are 1.70 Å apart. Its largest moments, in μB, are 0.78 on W."}}, {"method": "HSE06", "charge": -1, "stable_for_fermi_levels_eV": [4.69, 5.0], "net_spin_μB": 2, "structure": "One W lies on a 7-fold site of Hf, with 1 H at 1.65 Å and 7 O at 2.01 to 2.67 Å. One H lies between the sites, with 1 W at 1.65 Å and 6 O at 2.13 to 2.53 Å. Those two atoms are 1.65 Å apart. Its largest moments, in μB, are 1.44 on W and 0.10 on O.", "energy_eV": {"HSE06": 5331.548}, "of_which_Kumagai_Oba_correction_eV": 0.137, "nearest_atoms": ["W -0.40 -0.07 0.72", "H 0.40 0.07 -0.72", "O 1.19 1.03 1.27", "O 0.56 -1.81 0.28", "O -1.28 1.37 -0.52", "O 1.14 -0.91 -2.51", "O 0.18 -0.83 2.67", "O 1.64 1.83 -1.45", "O -1.78 -1.22 -0.68", "O -1.63 1.39 2.08", "Hf -0.12 -2.29 -1.65", "O -2.32 -1.38 2.03", "Hf 2.77 0.28 -2.15", "O -0.77 1.38 -3.10"], "next_state_found": {"method": "HSE06", "higher_by_eV": {"HSE06": 0.02}, "net_spin_μB": 2, "structure": "One W lies on a 7-fold site of Hf, with 7 O at 2.00 to 2.20 Å. One H lies between the sites, with 2 Hf at 1.98 to 1.99 Å and 4 O at 2.16 to 2.23 Å. Those two atoms are 3.22 Å apart. Its largest moments, in μB, are 1.49 on W."}}, {"method": "HSE06", "charge": -2, "stable_for_fermi_levels_eV": [5.0, 5.19], "net_spin_μB": 1, "structure": "One W lies 0.60 Å from a 7-fold site of Hf, with 1 H at 1.73 Å, 5 O at 2.03 to 2.26 Å and 1 Hf at 2.72 Å. One H lies between the sites, with 1 W at 1.73 Å, 1 Hf at 1.99 Å and 2 O at 2.07 to 2.19 Å. Those two atoms are 1.73 Å apart. Its largest moments, in μB, are 0.69 on W.", "energy_eV": {"HSE06": 5336.552}, "of_which_Kumagai_Oba_correction_eV": 0.436, "nearest_atoms": ["W -0.23 0.79 -0.28", "H 0.23 -0.79 0.28", "Hf -0.90 -1.13 1.89", "O 0.80 -0.29 -1.65", "O 1.31 2.11 -0.54", "O -0.09 0.78 1.78", "O -2.11 -0.10 0.28", "O -1.46 2.54 0.41", "O 0.86 -2.17 2.13", "O -1.54 -2.62 0.43", "O 1.26 -3.02 -0.49", "Hf 1.87 1.41 1.33", "Hf 2.40 -1.51 -1.23", "O -1.12 2.53 -2.27", "O -1.67 -0.10 -2.52", "O 3.12 -0.07 0.19"], "next_state_found": {"method": "HSE06", "higher_by_eV": {"HSE06": 0.4}, "net_spin_μB": 1, "structure": "One W lies on a 7-fold site of Hf, with 7 O at 2.02 to 2.26 Å. One H lies between the sites, with 2 Hf at 1.97 to 1.98 Å and 4 O at 2.14 to 2.26 Å. Those two atoms are 3.89 Å apart. Its largest moments, in μB, are 0.80 on W."}}, {"method": "HSE06", "charge": -3, "stable_for_fermi_levels_eV": [5.19, 5.69], "net_spin_μB": 0, "structure": "One W lies 0.67 Å from a 7-fold site of Hf, with 1 H at 1.73 Å, 5 O at 2.07 to 2.29 Å and 1 Hf at 2.57 Å. One H lies between the sites, with 1 W at 1.73 Å, 1 Hf at 1.97 Å and 3 O at 2.10 to 2.36 Å. Those two atoms are 1.73 Å apart. Of the host's other atoms, these have drawn together: Hf–O from 3.75 to 2.81 Å.", "energy_eV": {"HSE06": 5341.744}, "of_which_Kumagai_Oba_correction_eV": 0.926, "nearest_atoms": ["W -0.13 0.83 -0.22", "H 0.13 -0.83 0.22", "Hf -0.83 -1.08 1.91", "O 0.89 -0.26 -1.65", "O 1.45 2.10 -0.65", "O -0.04 0.78 1.87", "O -2.09 -0.04 0.34", "O -1.38 2.63 0.43", "O -1.46 -2.58 0.44", "O 0.94 -2.11 2.15", "O 1.35 -2.97 -0.48", "Hf 1.87 1.45 1.27", "Hf 2.47 -1.43 -1.22", "O -1.60 -0.03 -2.55", "O -1.05 2.63 -2.30"]}, {"method": "HSE06", "charge": -4, "stable_for_fermi_levels_eV": null, "net_spin_μB": 1, "structure": "One W lies 0.84 Å from a 7-fold site of Hf, with 1 H at 1.76 Å, 4 O at 2.02 to 2.25 Å and 2 Hf at 2.66 to 2.75 Å. One H lies between the sites, with 1 W at 1.76 Å, 6 O at 2.12 to 2.50 Å and 2 Hf at 2.13 to 2.28 Å. Those two atoms are 1.76 Å apart. Its largest moments, in μB, are 0.77 on W.", "energy_eV": {"HSE06": 5348.267}, "of_which_Kumagai_Oba_correction_eV": 1.617}, {"method": "HSE06", "charge": -5, "stable_for_fermi_levels_eV": null, "net_spin_μB": 0, "structure": "One W lies 0.88 Å from a 7-fold site of Hf, with 1 H at 1.76 Å, 4 O at 2.01 to 2.36 Å and 2 Hf at 2.65 to 2.66 Å. One H lies between the sites, with 1 W at 1.76 Å, 6 O at 2.21 to 2.63 Å and 2 Hf at 2.26 to 2.40 Å. Those two atoms are 1.76 Å apart.", "energy_eV": {"HSE06": 5354.376}, "of_which_Kumagai_Oba_correction_eV": 2.447}], "search": {"charges_tried": [-5, -4, -3, -2, -1, 0, 1, 2, 3, 4], "r2SCAN_relaxations_in_the_small_cell": 608, "r2SCAN_relaxations_in_the_main_cell": 64, "HSE06_relaxations": 37}, "host_crystal": {"lattice": "relaxed in r²SCAN", "primitive_cell_Å": ["5.1140 0.0000 -0.0063", "0.0000 5.1815 0.0000", "-0.8642 0.0000 5.2243"], "atoms_Å": ["Hf 0.8923 0.2168 1.5230", "Hf 3.3574 4.9648 3.6950", "Hf 3.7896 2.8075 1.0828", "Hf 0.4602 2.3740 4.1351", "O -0.1845 3.8465 2.7241", "O 4.4343 1.3350 2.4938", "O 4.0022 1.2557 5.1060", "O 0.2476 3.9258 0.1120", "O 1.6318 0.8613 3.4243", "O 2.6180 4.3202 1.7937", "O 2.1859 3.4521 4.4058", "O 2.0639 1.7294 0.8121"], "static_permittivity_in_r2SCAN_xx_yy_zz": [19.8, 18.3, 15.0], "supercells": {"small": {"atoms": 96, "nearest_image_Å": 10.6}, "main": {"atoms": 144, "nearest_image_Å": 12.4, "matrix": [[-1, 2, -1], [1, 2, 1], [2, -1, -1]], "k_point": [0.23, -0.23, -0.208]}, "large": {"atoms": 288, "nearest_image_Å": 15.9}}}, "notes_on_the_results": {"notes_with_values_in_HSE06_unless_they_name_another_method": ["W_Hf–H_i(-2) has more electrons than such parts usually hold, near the conduction band, so some may be the host's own.", "W_Hf–H_i(-3) has more electrons than such parts usually hold, near the conduction band, so some may be the host's own.", "W_Hf–H_i(-5) has a state in which atoms of the host have left their sites, which isn't counted, whether the host or a guest holds the further electrons. It would lie under the more positive charges for a Fermi level above 5.49 eV.", "W_Hf–H_i(-4) has a state in which atoms of the host have left their sites, which isn't counted, whether the host or a guest holds the further electrons. It would lie under the more positive charges for a Fermi level above 5.31 eV.", "W_Hf(-3) has more electrons than such parts usually hold, near the conduction band, so some may be the host's own.", "W_Hf(-4) has a state in which atoms of the host have left their sites, which isn't counted, whether the host or a guest holds the further electrons. It would lie under the more positive charges for a Fermi level above 5.49 eV.", "In HSE06 the host traps a hole by itself, 0.10 eV from the band's edge, so a further one that a defect holds no more than 0.05 eV deeper isn't counted."]}, "run_times": ["search of many r²SCAN relaxations, four at a time, in the small cell, 14 runs (96 to 97 atoms): 2,338 to 4,991 s each on 16 vCPUs (AMD EPYC).", "r²SCAN relaxation, in the main cell, 65 runs: 79 to 611 s each on 8 vCPUs (AMD EPYC, Intel Xeon).", "HSE06 band edges, in the primitive cell (12 atoms): 17 s on 32 vCPUs (AMD EPYC).", "r²SCAN band edges, in the primitive cell, 2 runs (12 atoms): 8 to 42 s each on 32 vCPUs (AMD EPYC).", "HSE06 relaxation, in the main cell, 38 runs: 7 to 26 s each on one H100.", "r²SCAN relaxation, in the large cell: 94 s on 32 vCPUs (AMD EPYC).", "r²SCAN relaxation, in the large cell, 7 runs: 7 to 17 s each on one H100.", "PBE0 relaxation, in the main cell, 8 runs: 7 to 11 s each on one H100.", "PBE0 band edges, in the primitive cell (12 atoms): 15 s on 32 vCPUs (AMD EPYC)."]}